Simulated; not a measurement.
{"formula": "Mg2MnPd5", "space_group": "Pbam", "property": "altermagnetism and spin splitting", "method": {"name": "r²SCAN", "program": "The DFT code and BoltzTraP2 26.3.1", "known_error": "Its classing of a given order agreed with a second analysis for all 137 antiferromagnets in our tests, and r²SCAN overstated the largest splitting by 40% in the one metal that we set against photoemission (Yang et al., arXiv:2405.12575)."}, "notes": ["The remaining notes are on the crystal's structure and ground state.", "r²SCAN can give a metal moments that are too large, or that the real one lacks, and can choose the wrong order."], "values": {"is_altermagnet": true, "largest_spin_moment_within_a_sphere_μB": 4.12, "wave_type": "d", "mean_splitting_in_the_top_1_eV_of_filled_states_eV": 0.036, "mean_splitting_in_the_bottom_1_eV_of_empty_states_eV": 0.084, "largest_splitting_in_those_filled_states_eV": 0.264, "largest_spin_polarisation_of_a_current_percent": 9, "is_clearly_below_other_sorts_of_order": true, "best_other_order_less_best_altermagnet_meV_per_magnetic_atom": 6.2}, "structure": {"cell": {"a": 5.446, "b": 10.67, "c": 4.194}, "sites": [["Mg", "4g", 0.1744, 0.3628, 0], ["Mn", "2b", 0, 0, 0.5], ["Pd", "2d", 0, 0.5, 0.5], ["Pd", "4g", 0.1846, 0.1108, 0], ["Pd", "4h", 0.0895, 0.7576, 0.5]], "relaxed_in": "r²SCAN", "starting_structure": "a calculated one from the Alexandria database"}, "ground_state": {"method": "r²SCAN", "program": "dft", "energy_above_hull_meV_per_atom": 8, "magnetic_order": "antiferromagnetic"}, "notes_on_the_results": {"notes": ["In the calculated order, spins are parallel out to 5.45 Å, and opposed in all of the Mn–Mn pairs at 5.99 Å and in none at 6.87 Å. The real crystal's pattern can be another.", "It is an altermagnet, of d-wave type. No translation or inversion takes one spin's atoms to the other's, but a twofold screw rotation does. So the two spins' bands are split, with a sign that changes across two surfaces through Γ. Of the orders that were searched, the best that isn't an altermagnet lies 14 meV per Mn higher. That compares the best order of each sort on the structure and k-points of the search's rougher runs, and so leaves out what each gains by relaxing. An order that alternates from cell to cell is no altermagnet. For each of the 7 distinct ways to double the cell, the one that is most like this order was also run, with no atom moved from this order's own relaxed structure. The lowest of those, which alternates across the (010) planes, lies 6.2 meV per Mn higher. The energy that is given for the best other order counts the lowest of the doubled cells too.", "The splittings leave out spin–orbit coupling, and are between each band and the same band of the other spin at its k-point. A mean splitting is over a mesh of 1,009 k-points that is skewed to keep off the planes where symmetry allows no splitting. The largest splitting found in the top 1 eV of the filled states is 0.26 eV, between −0.29 and −0.02 eV from the Fermi level, at a point near k = (0.33, 0.25, 0.33). Bands are paired in order of energy, which understates a splitting where they cross. By BoltzTraP2, at 300 K and with one relaxation time for both spins, a current is polarised by up to 9%, one way roughly along [2 1 0] and the other way roughly along [2 −1 0]. Here k is in the reciprocal axes of the conventional cell."]}, "run_times": {"this_property": ["r²SCAN single point with band energies, 2 runs (16 atoms, 378 k-points, bands at 252 k-points, spin-polarised): 40 to 41 s each on 16 vCPUs (AMD EPYC).", "BoltzTraP2, band interpolation and Boltzmann transport for one spin (16 atoms, 7 bands, 241 irreducible k-points): 3 s on 16 vCPUs (AMD EPYC).", "r²SCAN single point, 8 runs (spin-polarised): from 11 s (16 atoms, 192 k-points) to 71 s (32 atoms, 96 k-points) on 16 vCPUs, summing to 4.6 min.", "Together these used 96 vCPU-minutes."]}}